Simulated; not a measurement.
{"formula": "Li2HgNiF6", "space_group": "P2_1/c", "property": "refractive index and optical absorption", "method": {"name": "r²SCAN+U by independent particles, moved to HSE06's gap, without excitons, local fields, phonons or spin–orbit coupling", "program": "dft", "known_error": "We have no test on magnets, and in our tests on 54 other crystals with direct gaps over 1.2 eV, it missed the refractive index measured below the gap by 3% on average."}, "notes": ["In a magnet one shift for all transitions is crude, and those within an ion's own shell, which colour many such crystals, are missing. If p, d or f levels of Hg form a band edge, spin–orbit coupling mixes them, which can brighten a weak or forbidden transition, though not one that parity forbids, and can shrink the spread between polarisations.", "The onsets share the error of HSE06's gap. In our tests on 44 magnetic insulators of 3d metals, HSE06 missed the measured gap, mostly an edge of absorption, by 0.7 eV on average, and was usually too wide.", "The remaining notes are on the crystal's structure and ground state.", "In our tests on five chlorides and bromides, the gap in r²SCAN with a U was up to 1.5 eV too narrow. We have tested no fluoride, whose gap may be several eV too narrow.", "r²SCAN+U can choose the wrong magnetic order, or give one to a crystal that really has none."], "caution": "The crystal's structure or ground state is in some doubt; see the notes after the results.", "structure": {"cell": {"a": 5.305, "b": 5.323, "c": 9.562, "beta": 122.85}, "sites": [["Li", "4e", 0.2079, 0.0128, 0.7379], ["Hg", "2a", 0, 0, 0], ["Ni", "2d", 0.5, 0, 0.5], ["F", "4e", 0.139, 0.1411, 0.2821], ["F", "4e", 0.2318, 0.644, 0.0636], ["F", "4e", 0.476, 0.1825, 0.1017]], "relaxed_in": "r²SCAN+U (U = 2.4 eV on Ni)", "starting_structure": "a calculated one from the Alexandria database"}, "values": {"refractive_index_at_long_wavelengths": 1.59, "electronic_permittivity": 2.54, "refractive_index_at_589_nm": 1.61, "refractive_index_at_589_nm_by_polarisation": {"at 19° from c": 1.59, "at 14° from a": 1.62, "along b": 1.63}, "birefringence_at_long_wavelengths": 0.039, "birefringence_at_589_nm": 0.042, "abbe_number": 42, "onset_of_direct_absorption_at_1_per_μm_eV": 4.68, "onset_above_band_gap_eV": 0.92, "onset_of_direct_absorption_at_10_per_μm_eV": 5.4, "direct_absorption_at_589_nm_per_μm": 0, "efficiency_of_an_ideal_solar_cell_0.5_μm_thick_by_direct_absorption_percent": 0.0}, "ground_state": {"method": "r²SCAN+U", "program": "dft", "energy_above_hull_meV_per_atom": 53, "magnetic_order": "antiferromagnetic", "kind_of_order_is_decided_in_this_method": false}, "notes_on_the_results": {"notes": ["Every transition is moved up by 1.12 eV, which makes the least direct gap 3.75 eV, as in HSE06. That is also its band gap.", "The transition across r²SCAN+U's least direct gap is forbidden or nearly so: its Kane energy 2|p|²/m is under 0.01 eV. The first transition at that point whose mean Kane energy is 1 eV or more lies 2.01 eV higher.", "Direct absorption that is under 1 per μm, but can still matter in a thick piece, begins at the least direct gap of 3.75 eV.", "Some polarisation reaches 1 per μm at 4.55 eV, and at 4.89 eV all of them do, a spread of 0.35 eV. The first polarisation lies at 4° from a and the last nearly perpendicular to the ab plane, 88° apart.", "Up to 11 eV, the mean ε₂, smoothed by 0.1 eV, has peaks of 1.4 at 7.2 eV, 1.6 at 9.2 eV and 1.4 at 10.5 eV.", "The remaining notes are on the crystal's structure and ground state.", "The magnetic order is undecided, since the lowest states are too close to rank with confidence.", "The gap depends on the order: in r²SCAN+U and on the same k-points, another state, with a net moment of 2.0 μB per formula unit, has a gap that is 0.11 eV narrower."]}, "run_times": {"this_property": ["HSE06 single point (40 atoms, 16 k-points, spin-polarised): 67 s on 16 vCPUs (AMD EPYC).", "r²SCAN+U single point with independent-particle optics (40 atoms, 96 k-points, 297 bands, k·p interpolation between the k-points, spin-polarised): 2.2 min on 16 vCPUs (AMD EPYC).", "r²SCAN+U single point with independent-particle optics (40 atoms, 96 k-points, 1 k-point for the optics, 79 empty bands, spin-polarised): 1.7 min on 16 vCPUs (AMD EPYC).", "Together these used 80 vCPU-minutes."]}}